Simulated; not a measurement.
{"molecule": "RhH", "what": "The cross section and rate for the ionisation of rhodium monohydride by electrons, with its polarisability, in the gas", "formula": "HRh", "about": "Each species is calculated as one molecule in vacuum, in its lowest form found. Molecules are chosen to fill series, and some have never been made.", "series": ["The ions of MH, in the gas", "The ions of RhX, in the gas", "The ions of RhHₙ, in the gas", "The ions of RhHFₙ, in the gas", "The ions of RhHClₙ, in the gas", "The ions of RhH(CO)ₙ, in the gas", "The ions of RhH(PF3)ₙ, in the gas"], "method": {"structure": "The lowest form found of the neutral, a triplet, from starts that the learned potential OrbMol-v2 proposed. It was relaxed in ωB97X-D3(BJ), in PySCF.", "cross_section": "The binary-encounter-Bethe (BEB) model of Kim and Rudd (Phys. Rev. A 50, 3954), a formula with no fitted constant, on the binding and kinetic energies of Hartree–Fock orbitals from PySCF 2.15.1. Those are in def2-TZVP. The level with the largest share (92%) of the orbital that ωB97X-D3(BJ)'s ion lacks is moved to ωB97M-V's vertical ionisation energy, as is any that lies above that, and the others keep Hartree–Fock's energies, which are often too deep. The rates depend strongly on those levels, so they're rougher than the peak. It's the total over all the ions that a collision gives, but leaves out excitation followed by autoionisation. Orbitals of like energies are listed together. Atoms beyond Ne have that basis uncontracted, and SBKJC core potentials, after Huo and Kim (Chem. Phys. Lett. 319, 576). Ionisation from those cores is left out.", "on_G₀W₀'s_levels": "The same sum, on ωB97X-D3(BJ)'s orbitals in that basis, with their binding energies from PySCF's G₀W₀ (density-fitted, by analytic continuation), and with no level moved. Each estimates a band of the photoelectron spectrum, without spin–orbit coupling, though beyond about 20 eV a real band often breaks up into satellites. Levels that DFT puts deeper than 40 eV only keep DFT's energies, and are marked so. A level's make-up is Löwdin's, in the free atoms' orbitals. Each spin has levels of its own, which only roughly stand for the ion's multiplets.", "dipole_and_polarisability": "ωB97M-V without its VV10 term, in PySCF, with all electrons in x2c-TZVPPall and diffuse functions. The polarisability is the electronic part alone, from the dipole in small static fields."}, "checks_against_measurements": ["On 1 measured peak cross section of a transition metal's compound, BEB on Hartree–Fock's levels is off by 0.30 Å² (2.0%), but that is too few to judge. BEB on G₀W₀'s levels is off by 9.7%.", "The rates, and the cross sections away from the peak, aren't checked.", "On 23 measured first photoelectron bands of transition metals' compounds (mostly closed shells), G₀W₀ is off by a mean of 0.25 eV (2.6%) and at most 0.7 eV, which passes the limit of 5% that was set beforehand. Their deeper levels aren't checked.", "On 16 measured polarisabilities (of hydrides, halides, three metallocenes and OsO4), ωB97M-V is off by a mean of 0.31 Å³ (3.6%), which passes the limit of 6% that was set beforehand, as do its trends. It had no case like this one, so this counts as unchecked."], "doubts": ["Some of these results are doubtful; see the notes after them."], "vertical_ionisation_energy_eV": {"ωB97M-V": 8.29, "PBE0-D3(BJ)": 8.56, "r²SCAN-D4": 8.7, "B2GP-PLYP-D3(BJ)": 8.55, "CCSD(T)": 8.4}, "Hartree–Fock_orbitals_[binding_eV,kinetic_eV,electrons]": [[8.0, 19.5, 1, "moved to the ionisation energy"], [10.6, 73.9, 3], [11.4, 23.1, 1], [11.7, 74.7, 3], [12.8, 76.0, 1], [13.3, 60.9, 1], [61.4, 65.1, 3], [65.3, 64.7, 3], [99.1, 43.2, 1], [102.3, 42.9, 1]], "BEB_cross_section_Å²": {"10 eV": 0.239, "12 eV": 0.698, "15 eV": 1.81, "20 eV": 3.33, "30 eV": 5.08, "50 eV": 6.27, "70 eV": 6.45, "100 eV": 6.26, "200 eV": 5.08, "500 eV": 3.07, "1000 eV": 1.89}, "its_peak": {"eV": 70, "Å²": 6.45}, "BEB_rate_coefficient_for_Maxwellian_electrons_m³_per_s": {"kT = 2 eV": {"value": 3.8e-16, "with_the_methods'_highest_and_lowest_ionisation_energies": [3.2e-16, 3.8e-16]}, "kT = 3 eV": {"value": 2.4e-15, "with_the_methods'_highest_and_lowest_ionisation_energies": [2.2e-15, 2.4e-15]}, "kT = 5 eV": {"value": 1.3e-14, "with_the_methods'_highest_and_lowest_ionisation_energies": [1.2e-14, 1.3e-14]}, "kT = 10 eV": {"value": 5.5e-14, "with_the_methods'_highest_and_lowest_ionisation_energies": [5.3e-14, 5.5e-14]}}, "on_G₀W₀'s_levels": {"G₀W₀_levels_[binding_eV,kinetic_eV,electrons,make-up]": [[8.2, 30.3, 1, "46% Rh 5s, 28% Rh 4d"], [8.9, 72.2, 3, "100% Rh 4d"], [9.8, 73.1, 3, "100% Rh 4d"], [10.6, 74.7, 1, "100% Rh 4d"], [11.0, 31.7, 1, "55% H 1s, 34% Rh 4d"], [11.9, 47.9, 1, "61% Rh 4d, 36% H 1s"], [54.8, 65.3, 3, "100% Rh 4p", "DFT's"], [56.3, 65.2, 3, "100% Rh 4p", "DFT's"], [88.9, 43.8, 2, "99% Rh 4s", "DFT's"]], "BEB_cross_section_Å²": {"10 eV": 0.396, "12 eV": 1.26, "15 eV": 2.63, "20 eV": 4.36, "30 eV": 6.3, "50 eV": 7.59, "70 eV": 7.79, "100 eV": 7.53, "200 eV": 6.06, "500 eV": 3.64, "1000 eV": 2.23}, "its_peak": {"eV": 69, "Å²": 7.79}, "BEB_rate_coefficient_for_Maxwellian_electrons_m³_per_s": {"kT = 2 eV": 5.9e-16, "kT = 3 eV": 3.6e-15, "kT = 5 eV": 1.8e-14, "kT = 10 eV": 7.1e-14}, "agreement": "Its first level, at 8.22 eV, is 1% below ωB97M-V's vertical ionisation energy without its spin–orbit shift. Its peak is 21% above that on Hartree–Fock's levels, and its rate at kT = 3 eV is 48% above theirs."}, "in_ωB97M-V": {"dipole_moment_D": 2.57, "mean_polarisability_Å³": 5.98}, "atoms_in_ωB97X-D3(BJ)_Å": "Rh 0.000 0.000 0.000; H -1.548 -0.079 -0.210", "notes_on_the_results": {"doubts": ["In the reference determinant of B2GP-PLYP-D3(BJ), RhH⁺ at the neutral's structure is a mixture of spins (⟨S²⟩ is 0.98, against 0.75 for a pure doublet), which makes B2GP-PLYP-D3(BJ) less sure."]}, "run_times": ["ωB97X-D3(BJ) relaxations of a neutral species, with its vibrations, and its single points in four functionals and with spin–orbit coupling, and its ions at that structure, its Hartree–Fock orbitals and its dipole in small fields, in PySCF (2 atoms): 149 s on 4 vCPUs (AMD EPYC).", "ωB97X-D3(BJ) single points of a neutral and its cation, with the neutral's Hartree–Fock orbitals and G0W0 levels, in PySCF (2 atoms): 6 s on 4 vCPUs (AMD EPYC)."]}